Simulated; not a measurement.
{"material": "amorphous Al₅₃Mg₄₇ oxynitride with 7% N", "nominal_atomic_percent": {"Al": 23.85, "Mg": 21.15, "N": 3.85, "O": 51.15}, "how_its_cells_were_made": "The learned potential PET-MAD-S 1.6 cooled 6 melts of about 100 atoms (starting temperature 3000 to 3700 K) at 66 to 81 K/ps, with its pressure corrected to DFT's, to 45% of their starting temperature, and then to 300 K in a few ps. VASP, in r²SCAN+rVV10 without spin, then relaxed each glass's atoms and volume at 0 K. Springs kept the hot anions from pairing. So fast a quench leaves more disorder than a real glass has, and the composition may really crystallise or unmix.", "cells": 6, "density": {"method": "The volume that VASP's r²SCAN+rVV10 gave after the learned potential's quench.", "known_error": "It was 4% from the measured density (root mean square) in 45 oxide glasses and dense films.", "g_per_cm3": 2.98}, "thermal_conductivity": {"method": "Calculated by the harmonic theory of Allen and Feldman, in r²SCAN+rVV10 without spin, by our plane-wave PAW DFT code. That relaxed each cell's atoms again at its volume, to 0.003 eV/Å, and found its force constants by perturbation theory, at 500 eV and Γ. They were interpolated to 4×4×4 wavevectors, with the long-ranged forces of the Born charges. A mode's diffusivity sums its couplings to the others by the heat flux, and we gave that sum's delta function a Gaussian's standard deviation of 1.4 meV, which is four spacings of the lower half of the modes. The modes have Bose–Einstein statistics, and the structure is frozen at every temperature. Anharmonicity, the long free paths of sound waves, any electrons' heat and a film's interfaces are left out.", "known_error": "It usually reads low, and it failed its check on films. For about 55 bulk oxide glasses at room temperature, it gave a median 0.8 of the measured value, and 0.65 to 1.1 for eight in ten. About a quarter of those were measured as diffusivities, which we multiplied by our own heat capacities. For 19 oxide and nitride films the median was 0.8 too, but that range was 0.5 to 1.6, and it predicted the changes between one laboratory's films no better than assuming none. In–Zn and In–Ga–Zn oxides read 0.45 to 0.75, and no oxide of Hf or Zr could be checked. Other temperatures are nearly unchecked, and the cold values can be much lower still, as Si₃N₄'s was at 100 K.", "numerical_tests": "In tests on three to fourteen oxide cells each, other k-points, a higher cutoff or HSE06 moved the value at 300 K by under 2%. Twice the atoms moved Al₂O₃'s by 2%, and SiO₂'s by −1 ± 8%. VASP's force constants, with our own sum, agreed within 3% in two cells.", "cautions": ["Some of these results are doubtful; see the notes after them."], "at_300_k_w_per_m_k": 1.49, "its_standard_error_over_the_cells": 0.01, "by_cell_at_300_k_w_per_m_k": {"1": 1.48, "2": 1.47, "3": 1.45, "4": 1.52, "5": 1.45, "6": 1.54}, "thermal_diffusivity_at_300_k_mm2_per_s": 0.599, "by_temperature_w_per_m_k": {"100 K": 0.605, "150 K": 0.944, "200 K": 1.19, "250 K": 1.36, "300 K": 1.49, "400 K": 1.64, "500 K": 1.73, "600 K": 1.78}, "notes_on_the_results": {"cautions": ["In cell 4, the Bragg reflections are near or over our limit for a glass, so there may be some crystalline order.", "In cells 4 and 5, halving or doubling the Gaussian changes the value at 100 K by 11 to 13%."]}}, "minimum_thermal_conductivity": {"method": "Cahill and Pohl's formula, for comparison, with the speeds of sound from Voigt's averages of VASP's r²SCAN+rVV10 elastic constants. For those a learned potential proposed how the ions follow a strain.", "known_error": "For about 75 oxides and nitrides, the value at 300 K was a median 1.0 times the measured one, and 0.7 to 1.6 for eight in ten. Such cells' Young's moduli average about a fifth under the measured ones, so the speeds are probably a tenth low.", "longitudinal_and_transverse_speeds_km_per_s": [8.0, 4.34], "at_300_k_w_per_m_k": 1.4, "at_high_temperature_w_per_m_k": 1.8}, "thermodynamics": {"method": "Our harmonic sums over the same r²SCAN+rVV10 modes of our DFT code, at constant volume.", "known_error": "They weren't checked against measurements. They leave out anharmonicity, expansion, the glass transition and the configurational entropy.", "heat_capacity_j_per_g_k": {"100 K": 0.252, "150 K": 0.442, "200 K": 0.605, "250 K": 0.735, "300 K": 0.834, "400 K": 0.968, "500 K": 1.05, "600 K": 1.1}, "vibrational_entropy_at_300_k_j_per_k_and_mole_of_atoms": 14.4, "zero_point_energy_mev_per_atom": 83.9}, "vibrations": {"method": "Our sums over the same harmonic r²SCAN+rVV10 modes and Allen–Feldman diffusivities of our DFT code, with the cells pooled. A participation ratio is 1 where all atoms share a mode's energy equally.", "known_error": "They weren't checked against measurements. In four cells of various glasses, VASP's wavenumbers agreed within about 5 cm⁻¹ (root mean square). So small a cell describes the lowest band poorly, and overstates a localised mode's participation ratio.", "columns": ["per cent of the modes", "their mean diffusivity in mm²/s", "per cent of the conductivity at 300 K", "their mean participation ratio at Γ", "per cent of the infrared intensity at Γ, by the Born charges of every cell"], "by_wavenumber_per_cm": {"0 to 100": [2.5, 1.443, 8.9, 0.32, 0.6], "100 to 200": [12.1, 0.79, 22.4, 0.46, 3.2], "200 to 300": [16.0, 0.713, 25.0, 0.48, 5.7], "300 to 400": [15.7, 0.646, 19.9, 0.5, 9.7], "400 to 500": [14.1, 0.495, 11.9, 0.47, 14.7], "500 to 600": [12.2, 0.333, 5.8, 0.4, 17.6], "600 to 700": [9.8, 0.246, 2.8, 0.29, 17.8], "700 to 800": [8.8, 0.225, 1.8, 0.23, 18.2], "800 to 900": [6.9, 0.244, 1.2, 0.17, 10.1], "900 to 1000": [1.7, 0.222, 0.2, 0.08, 2.3], "1000 to 1100": [0.1, 0.014, 0.0, 0.02, 0.2]}}, "dielectric_response": {"method": "Perturbation theory in r²SCAN+rVV10 by our DFT code, on a shifted 2×2×2 mesh, with the ions' part from the harmonic modes at Γ. One soft mode can dominate that part in a cell, so these are medians over every cell.", "known_error": "These weren't themselves checked against measurements. In 356 oxide cells both constants were a median 2% above those of a method in VASP, whose static constant erred by about 25% against measured oxides. That one was 1.6 to 1.8 times too high for five of nine films with much La or Zr, and only 0.4 to 0.6 of the four highest measured constants, those of Nb₂O₅, SrTa₂O₆, LaLuO₃ and a bismuth borate.", "electronic_dielectric_constant": 2.88, "static_dielectric_constant": 9.27, "mean_born_charges_e": {"Al": 2.56, "Mg": 1.97, "N": -2.11, "O": -1.86}}, "run_times": ["r²SCAN+rVV10 relaxation, perturbation theory with a field and Allen–Feldman sums in our DFT code, 6 runs (98 to 102 atoms): 357 to 384 s each on 16 vCPUs (AMD EPYC)."]}